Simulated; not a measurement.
{"formula": "ScPdGa", "space_group": "Pnma", "property": "electric field gradients and quadrupole couplings", "method": {"name": "r²SCAN", "program": "dft", "known_error": "In our tests on 74 crystals, 83 quadrupole couplings of various elements lay typically 10% from the measured ones, and within 25% four times in five, though small ones can be far off."}, "notes": ["The gradients are for atoms at rest. Vzz is the tensor's principal value of largest size. A coupling is the size of eQVzz/h, for the isotope's tabulated quadrupole moment Q (Stone, IAEA, INDC(NDS)-0833, 2021)."], "caution": "Some of these results are doubtful; see the notes after them.", "structure": {"cell": {"a": 6.281, "b": 4.373, "c": 7.534}, "sites": [["Sc", "4c", -0.0087, 0.25, 0.2171], ["Pd", "4c", 0.2299, 0.25, 0.5877], ["Ga", "4c", 0.299, 0.25, 0.9189]], "relaxed_in": "r²SCAN", "starting_structure": "a calculated one from the Materials Project"}, "values": {"sites": {"Sc": {"Vzz_1e21_V_per_m2": -0.82, "asymmetry": 0.43, "isotope": "45Sc", "quadrupole_coupling_size_MHz": 4.39, "highest_NQR_line_MHz": 0.922}, "Pd": {"Vzz_1e21_V_per_m2": null}, "Ga": {"Vzz_1e21_V_per_m2": 11.2, "asymmetry": 0.06, "Vzz_axis": "along a (towards a neighbouring Pd)", "isotope": "69Ga", "quadrupole_coupling_size_MHz": 46.1, "highest_NQR_line_MHz": 23.1}}}, "ground_state": {"method": "r²SCAN", "program": "dft", "energy_above_hull_meV_per_atom": 0, "magnetic_order": "none"}, "notes_on_the_results": {"notes": ["In 10²¹ V/m², Vzz comes out as +12.8 (asymmetry 0.15) at Pd. That isn't given as a value, since it's what is left of large parts that cancel, on which our codes have disagreed.", "By Löwdin's projections, Ga's p orbital along the axis of Vzz holds 0.73 electrons, and the two across it 0.96 each on average. These counts move charge from anions to cations, so they compare only between sites with like neighbours, and to about 0.03 electron. They can explain a change of tens of percent in a gradient, but no smaller one.", "At Sc, a coarser mesh of k-points may change the gradient by up to a quarter, or by 0.04 × 10²¹ V/m² where it is small.", "The remaining notes are on the crystal's structure and ground state.", "Learned potentials relaxed some other structures of this formula and put them higher, and DFT didn't calculate them, so one may still be lower."]}, "run_times": {"this_property": ["r²SCAN single point with electric field gradients (12 atoms, 840 k-points): 19 s on 16 vCPUs (Intel Xeon).", "r²SCAN single point with electric field gradients (12 atoms, 420 k-points): 26 s on 4 vCPUs (Intel Xeon).", "r²SCAN single point (12 atoms, 420 k-points): 47 s on 4 vCPUs (Intel Xeon).", "Together these used 9.9 vCPU-minutes."]}}